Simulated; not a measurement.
{"formula": "Ca2ZrS4", "space_group": "Pbam", "property": "relaxed structure and formation energy", "method": {"name": "r²SCAN", "program": "dft", "known_error": "On compounds other than oxides and halides in our tests, it missed measured formation enthalpies by 0.06 eV per atom and volumes by 1.6% on average. Its competing phases and elements may have used any of our builds. Put on one zero, their energies agreed within 0.13 meV per atom in nine of ten, but about one magnetic run in fifty ended in another state."}, "notes": ["A learned potential took the relaxation's first steps, and DFT finished it. No distortion of lower symmetry was looked for, except any that an order of spins or orbitals brings, so the crystal may be unstable against one.", "The hull is built from a list of measured and predicted phases of these elements, in the same method. Most of those were relaxed by a learned potential and then loosely by DFT, which in a few left the potential's cell as it was.", "In our tests the cohesive energies of 22 transition metals missed by 0.4 eV per atom on average, and a compound carries its elements' errors in proportion.", "A label such as S1 counts that element's sites, in the structure's order.", "The formation energy is relative to fcc Ca, ω-Zr (lower in r²SCAN than its usual form) and orthorhombic S₈.", "The gap in r²SCAN is typically 20 to 30% too narrow, by our tests."], "values": {"formation_energy_eV_per_atom": -2.157, "energy_above_hull_meV_per_atom": 23, "cohesive_energy_eV_per_atom": 5.25, "band_gap_eV": 1.6, "gap_is_direct": true, "least_direct_gap_eV": 1.6, "density_g_per_cm3": 3.11, "volume_Å3_per_atom": 22.87, "magnetic_order": "none", "dimensions_of_bonding": 3, "is_polar": false, "nearest_neighbours_Å": {"Zr–S": 2.54, "Ca–S": 2.79}, "neighbours": {"Ca": "7 S (6 at 2.79 to 2.97 and 1 at 3.35 Å)", "Zr": "6 S (2 at 2.54 and 4 at 2.61 Å) [ZrS₆ octahedron, angles 84 to 96°]", "S1": "2 Zr at 2.61 Å (96° apart) and 3 Ca (1 at 2.93, 1 at 2.97 and 1 at 3.35 Å)", "S2": "1 Zr at 2.54 Å and 4 Ca (2 at 2.79 and 2 at 2.80 Å)"}, "shortest_distances_of_other_pairs_Å": {"Ca–Ca": 3.84, "Zr–Zr": 3.89}, "lowest_mixture_of_other_formulas": [{"formula": "Ca6ZrS8", "space_group": "Fm-3m", "share_of_atoms": 0.714, "formation_energy_eV_per_atom": -2.335, "structure_is_from": "our own calculations"}, {"formula": "ZrS2", "space_group": "P-3m1", "share_of_atoms": 0.286, "formation_energy_eV_per_atom": -1.793, "structure_is_from": "the Materials Project"}], "energy_above_that_mixture_meV_per_atom": 23}, "structure": {"cell": {"a": 6.999, "b": 11.764, "c": 3.888}, "sites": [["Ca", "4g", 0.0943, 0.3169, 0], ["Zr", "2b", 0, 0, 0.5], ["S", "4g", 0.238, 0.0453, 0], ["S", "4h", 0.1213, 0.7965, 0.5]], "relaxed_in": "r²SCAN", "before_relaxation": {"source": "a calculated one from the Alexandria database", "space_group": "Pbam", "cell": {"a": 7.037, "b": 11.789, "c": 3.9}, "sites": [["Ca", "4g", 0.0965, 0.3165, 0], ["Zr", "2b", 0, 0, 0.5], ["S", "4g", 0.2381, 0.0453, 0], ["S", "4h", 0.1204, 0.7956, 0.5]]}}, "notes_on_the_results": {"notes": ["Through its 7 S, Ca shares faces with 2 Ca, edges with 3 Ca and 4 Zr, and corners with 6 Ca and 2 Zr. Through its 6 S, Zr shares edges with 8 Ca and 2 Zr, and corners with 4 Ca.", "Another structure of this formula, one from our own calculations in space group Cmmm, lies 21 meV per atom below the crystal. That structure has a formation energy of −2.178 eV per atom and 25.1 Å³ per atom, and is listed with 7 atoms in its primitive cell. On its own mesh of k-points, that structure's gap is 1.9 eV in r²SCAN.", "No moments survive from a start with parallel spins.", "The band gap is direct, at Γ."]}, "run_times": {"relaxation_and_ground_state": ["The learned potential PET-MAD, first guess at the structure, which DFT may not use (14 atoms): 12 s on 4 vCPUs (AMD EPYC).", "r²SCAN single point, 2 runs (14 atoms): 17 s (30 k-points, spin-polarised) and 19 s (120 k-points) on 4 vCPUs (AMD EPYC).", "r²SCAN relaxation (14 atoms, 30 k-points, 4 steps): 18 s on 4 vCPUs (AMD EPYC).", "r²SCAN single point with band energies (14 atoms, 30 k-points, bands at 70 k-points): 13 s on 16 vCPUs (AMD EPYC).", "r²SCAN single point with band energies (14 atoms, 30 k-points, bands at 9 k-points): 12 s on 4 vCPUs (AMD EPYC).", "Together these used 8.7 vCPU-minutes."]}}